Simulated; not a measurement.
{"material": "amorphous Tb₀.₈Si₀.₂O₁.₆ on GaN", "family": "amorphous insulators on GaN and silicon carbide", "design": {"channel": "GaN", "host": "Tb", "guest": "Si", "share": 0.2, "nitrogen": 0}, "what": "band alignment of amorphous Tb₀.₈Si₀.₂O₁.₆ on GaN(0001)", "method": "The line-up is the mean of 10 stacks in r²SCAN, and the insulator's edges are the median of 6 vibrating cells in dielectric-dependent PBE0. All were quenched with the learned potential PET-MAD. The channel's edges are HSE06's, with spin–orbit coupling. The code is our DFT code, but for the channel's lattice and spin–orbit shift and the permittivity, which are VASP's. The interfaces are abrupt, with no interlayer. A stack has a gap if r²SCAN gives it over 0.3 eV at its one k-point. The others are averaged in, and the barriers are unsound if they are the majority. The optical permittivity is from r²SCAN in VASP.", "check_against_measurements": {"summary": "Barriers for holes were compared with 18 photoemission values from three groups, mostly of simple oxides on GaN. A change of insulator within one group's values was 0.63 eV off, against 1.03 eV for predicting no change, but among the metal oxides alone it was hardly better than predicting no change. Barriers for electrons failed the same check (1.6 eV off, no better than no change), and oxynitrides, the interface's own dipole and the other properties are unchecked.", "properties": {"barrier for holes": {"bar": "missed, with an error in a change of 0.63 eV, where 0.5 was allowed and predicting no change gives 1.03", "least_change_taken_as_resolved": "0.65 eV"}}, "failed": {"barrier for electrons": "an error in a change of 1.63 eV, against a bar of 0.50 and 1.60 for predicting no change"}}, "known_limit": "Against 12 measured cases on GaN and SiC, ten of this method's conduction edges were within about 0.8 eV, as often high as low. MgO's was about 3 eV too low, and that of an oxide of Al and Ti 1.5 eV too high. So a change in the barrier for electrons between insulators was no better than predicting none. Where our DFT code holds a lanthanide's 4f shell in the core, it uses pslibrary's PAW files with an added f projector. That projector was set by agreement with VASP, so a repeat in VASP isn't wholly independent.", "caveats": ["The learned potential treated Tb as Y. DFT has Tb with its 4f shell in the core, so the edges leave out any 4f levels.", "By our own rule, a cell is partly crystallised if its cations' strongest Bragg peak is over half a perfect crystal's. Glassy ones have 0.15 to 0.4 of it, and some lie between.", "The hybrid's gaps of these glasses can miss those of real films by about 2 eV either way. Silica's is 9.9 eV against a measured 8.9 (Afanas'ev and Stesmans, 2000), and MgO's barriers on GaN are 2.3 eV for holes and 0.1 for electrons, against a measured 1.2 and 2.8 (Supardan and colleagues, 2019)."], "percent_of_stacks_with_a_gap": 100.0, "channel_gap_ev": 3.154, "values": {"electron_barrier_ev": 1.916, "hole_barrier_ev": 0.971, "insulator_gap_ev": 6.041, "density_g_cm3": 6.935, "optical_permittivity": 3.522}, "standard_errors_of_sampling": {"electron_barrier_ev": 0.139, "hole_barrier_ev": 0.143, "insulator_gap_ev": 0.153, "density_g_cm3": 0.023, "optical_permittivity": 0.02}, "partly_crystallised_but_counted_with_the_rest": {"stacks": "0 of 10", "cells_of_the_glass": "0 of 6"}, "definitions": "The barrier for holes is the channel's valence edge less the insulator's, and that for electrons is the insulator's conduction edge less the channel's. By our own rule, the glass's valence edge passes over one filled level for every 20 anions, which in oxides usually puts it 0.2 to 0.7 eV under the highest, and with nitrogen can put it further. Its conduction edge passes over up to as many empty levels that are spread over fewer than ten atoms.", "run_times": ["r²SCAN and HSE06 on the channel's crystal in our DFT code (4 atoms): 11 s on 16 vCPUs (Intel Xeon).", "melt, quench and vibrations of the glass with PET-MAD, 6 runs (104 atoms): 1,886 to 2,023 s each on 4 vCPUs (AMD EPYC).", "r²SCAN relaxation of the glass in our DFT code, 6 runs (104 atoms): 145 to 637 s each on 16 vCPUs (AMD EPYC, Intel Xeon).", "levels of the glass in our DFT code, once with HSE06 and twice with dielectric-dependent PBE0, 6 runs (104 atoms): 287 to 531 s each on 16 vCPUs (Intel Xeon).", "melt and quench of the insulator on the channel with PET-MAD, 10 runs (281 atoms): 754 to 1,422 s each on 16 vCPUs (AMD EPYC, Intel Xeon).", "r²SCAN relaxation of the stack in our DFT code, 10 runs (371 atoms): 387 to 1,198 s each on 16 vCPUs (Intel Xeon)."]}